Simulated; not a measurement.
{"formula": "Cd2Sn2SbAs3", "space_group": "C2", "property": "surface energy and work function", "of": {"face": "(0 0 1)", "terminations": ["Sb, with Cd at 0.73 Å beneath it as cut", "Cd, with As at 0.70 Å beneath it as cut"]}, "method": {"name": "r²SCAN+rVV10 on a slab", "program": "dft", "known_error": "In our r²SCAN tests, work functions were 0.2 eV too low on average and up to 0.7 (37 faces of 16 crystals), and five elements' mean surface energies within 21% of measurement; compounds' are untested."}, "notes": ["The surface stress is rough: in our test on one face of a metal, it went from 0.8 to 1.9 N/m with the mesh and the thickness.", "The cut breaks 4.7 Cd–As (2.66 Å), 2.4 Cd–Sb (2.79 Å) and 2.4 Sn–Sb (2.79 Å) bonds per nm², for the two new faces together.", "The slab's two sides differ, so its energy and stress are their means, and any pair of numbers is in the order of the terminations.", "The slab is bare and stoichiometric. A learned potential (PET-OMat) chose its cut and starting positions, from which r²SCAN+rVV10 relaxed it, with its middle held. A reconstruction may have been missed, and no other thickness was tried.", "The values leave out spin–orbit coupling."], "caution": "Some of these results are doubtful; see the notes after them.", "values": {"mean_surface_energy_J_per_m2": 0.7, "work_function_eV": [4.24, 4.91], "mean_tensile_surface_stress_averaged_over_directions_N_per_m": 1.3, "outer_atoms_move_out_from_slab_middle_A": [{"Sb": -0.12}, {"Cd": -1.01}]}, "structure": {"cell": {"a": 13.642, "b": 6.202, "c": 6.239, "beta": 116.67}, "sites": [["Cd", "4c", 0.1316, 0, 0.8689], ["Sn", "4c", 0.1278, 0.4765, 0.3875], ["Sb", "2a", 0, 0.7406, 0], ["As", "2b", 0, 0.2362, 0.5], ["As", "4c", 0.2498, 0.7349, 0.7432]], "relaxed_in": "r²SCAN+rVV10", "starting_structure": "a calculated one from the Open Quantum Materials Database", "slab": {"atoms": 24, "thickness_A": 16.7, "surface_cell": {"a": 6.2, "b": 7.49, "gamma": 65.6}}}, "ground_state": {"method": "r²SCAN+rVV10", "program": "dft", "energy_above_hull_meV_per_atom": 11, "magnetic_order": "none"}, "notes_on_the_results": {"notes": ["Relaxing forms new Sb–As bonds of 2.88 Å.", "It moves Sb atoms by up to 1.1 Å, so the values are of a face that has rearranged, and may no longer end as it was cut.", "Another cut of this face gives 0.65 J/m², as the mean of its two sides.", "Another cut of this face, which the learned potential puts about as low or lower, wasn't calculated to the end or failed a check.", "The remaining notes are on the crystal's structure and ground state.", "The ground state's bands, in r²SCAN+rVV10, touch or overlap only slightly, and that functional can close a real gap."]}, "run_times": {"this_property": ["The learned potential PET-OMat, first guess at the structure, which DFT may not use (8 atoms): 11 s on 4 vCPUs (AMD EPYC).", "The learned potential PET-OMat, screening and relaxations of candidate slabs, 3 runs (at most 112 atoms): from 52 s (1 face) to 3.7 min (15 faces) on 16 vCPUs, summing to 5.5 min.", "r²SCAN+rVV10 relaxation in a fixed cell, 7 runs (cell with vacuum): from 1.7 min (24 atoms, 30 k-points, 6 steps) to 7.4 min (48 atoms, 18 k-points, 16 steps) on 16 vCPUs (AMD EPYC), summing to 27 min.", "r²SCAN+rVV10 single point, 14 runs: from 51 s (8 atoms, 864 k-points) to 4.2 min (48 atoms, 45 k-points, cell with vacuum) on 16 vCPUs (AMD EPYC), summing to 30 min.", "r²SCAN+rVV10 single point with band energies, 4 runs (cell with vacuum): from 2.4 min (24 atoms, 56 k-points, bands at 20 k-points) to 6.2 min (48 atoms, 45 k-points, bands at 17 k-points) on 16 vCPUs (AMD EPYC), summing to 17 min.", "Together these used 21 vCPU-hours.", "These runs were for 7 cuts of its faces together."]}}